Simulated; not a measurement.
{"formula": "Nd5CuBi3", "space_group": "P6_3/mcm", "property": "plasma frequency and Fermi velocity", "method": {"name": "r²SCAN+rVV10", "program": "Our DFT code and BoltzTraP2 26.3.1", "known_error": "In our tests on 28 metals, its plasma frequencies missed the measured ones by 13% in the median and were mostly too high, most of all in the magnets Fe and FeSn, at 1.7 and 2.6 times the measured."}, "notes": ["BoltzTraP2 interpolated the bands from 264 irreducible k-points. The sums over the Fermi surface are at 300 K, without spin–orbit coupling. The plasma frequency is Drude's, unscreened. All electrons are taken to have one mean free path λ, which isn't calculated. Correlations that make electrons heavier are left out.", "These are the figures of the magnetic order that is given, and can change much with that order.", "The remaining notes are on the crystal's structure and ground state.", "Nd is calculated as trivalent, with its 4f electrons held in the core, so their moment and levels are left out. Its PAW file is pslibrary's, regenerated with an added f projector that was set by agreement with VASP.", "The ground state's values with spin–orbit coupling are our DFT code's without it, plus the changes that VASP finds in r²SCAN, since our DFT code can't add it with our PAW files that hold 4f electrons in the core."], "caution": "The crystal's structure or ground state is in some doubt; see the notes after the results.", "values": {"plasma_frequency_eV": 2.78, "rms_fermi_velocity_1e5_m_per_s": 3.16, "resistivity_times_mean_free_path_1e-16_ohm_m2": 22.0, "lowest_plasma_frequency_eV": 1.62, "highest_plasma_frequency_eV": 4.23, "resistivity_times_mean_free_path_along_best_axis_1e-16_ohm_m2": 9.98, "resistivity_times_mean_free_path_along_worst_axis_1e-16_ohm_m2": 55.3, "spin_polarisation_of_current_percent": -4}, "structure": {"cell": {"a": 9.574, "c": 6.53}, "sites": [["Nd", "4d", "1/3", "2/3", 0], ["Nd", "6g", 0.2556, 0, 0.25], ["Cu", "2b", 0, 0, 0], ["Bi", "6g", 0.6162, 0, 0.25]], "relaxed_in": "r²SCAN+rVV10", "starting_structure": "a calculated one from the Materials Project"}, "ground_state": {"method": "r²SCAN+rVV10", "program": "our DFT code", "energy_above_hull_meV_per_atom": 19, "magnetic_order_without_4f_moments": "ferromagnetic", "kind_of_order_is_decided_in_this_method": false}, "notes_on_the_results": {"notes": ["The plasma frequency is 1.62 eV in the ab plane and 4.23 along c, with a root mean square of 2.78.", "The resistivity times λ is 55.3 × 10⁻¹⁶ Ω m² in the ab plane and 9.98 along c, with a harmonic mean of 22.0.", "The mean plasma frequency is 1.92 eV for the majority spin and 2.01 eV for the minority spin, which add in squares. In these sums the two spins have 0.44 and 0.41 states per eV and atom, with root-mean-square velocities of 3.03 and 3.31 × 10⁵ m/s. With one relaxation time, the current's spin polarisation is 4%, in favour of the minority spin.", "The remaining notes are on the crystal's structure and ground state.", "The magnetic order is undecided, since the lowest states are too close to rank with confidence. DFT often gives a metal weak moments, outside its 4f shells, that the real one lacks, so this one's may not be real. In the real crystal, ordered 4f spins can induce such weak moments, and set their order."]}, "run_times": {"this_property": ["Our DFT code, r²SCAN+rVV10 single point with band energies, 7 runs (18 atoms, 216 k-points, spin-polarised): from 62 s (bands at 20 k-points) to 3.0 min (bands at 320 k-points) on 16 vCPUs (AMD EPYC), summing to 15 min.", "BoltzTraP2, band interpolation and Boltzmann transport, 4 runs (18 atoms, 22 bands): from 3 s (20 irreducible k-points) to 7 s (264 irreducible k-points) on 4 vCPUs (AMD EPYC), summing to 19 s.", "Together these used 4.0 vCPU-hours."]}}